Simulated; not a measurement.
{"formula": "LiSr2Si3", "space_group": "Fddd", "property": "electric field gradients and quadrupole couplings", "method": {"name": "r²SCAN", "program": "dft", "known_error": "In our tests on 74 crystals, 83 quadrupole couplings of various elements lay typically 10% from the measured ones, and within 25% four times in five, though small ones can be far off."}, "notes": ["The gradients are for atoms at rest. Vzz is the tensor's principal value of largest size. A coupling is the size of eQVzz/h, for the isotope's tabulated quadrupole moment Q (Stone, IAEA, INDC(NDS)-0833, 2021). A site's number counts its element's sites in the structure's order."], "caution": "Some of these results are doubtful; see the notes after them.", "structure": {"origin_choice": 2, "cell": {"a": 8.523, "b": 14.813, "c": 18.245}, "sites": [["Li", "16f", 0.125, 0.2922, 0.125], ["Sr", "16g", 0.125, 0.125, 0.0009], ["Sr", "16g", 0.125, 0.125, 0.5006], ["Si", "16f", 0.125, 0.4642, 0.125], ["Si", "32h", 0.1154, 0.2949, 0.878]], "relaxed_in": "r²SCAN", "starting_structure": "a calculated one from the Materials Project"}, "values": {"sites": {"Li": {"Vzz_1e21_V_per_m2": 0.27, "asymmetry": 0.06, "Vzz_axis": "along c", "isotope": "7Li", "quadrupole_coupling_size_MHz": 0.264, "highest_NQR_line_MHz": 0.132}, "Sr1": {"Vzz_1e21_V_per_m2": -1.37, "asymmetry": 0.54, "isotope": "87Sr", "quadrupole_coupling_size_MHz": 10.1, "highest_NQR_line_MHz": 1.65}, "Sr2": {"Vzz_1e21_V_per_m2": 1.61, "asymmetry": 0.41, "isotope": "87Sr", "quadrupole_coupling_size_MHz": 11.9, "highest_NQR_line_MHz": 1.96}, "Si1": {"Vzz_1e21_V_per_m2": 1.62, "asymmetry": 0.91}, "Si2": {"Vzz_1e21_V_per_m2": -1.66, "asymmetry": 0.87}}}, "ground_state": {"method": "r²SCAN", "program": "dft", "energy_above_hull_meV_per_atom": 0, "magnetic_order": "none"}, "notes_on_the_results": {"notes": ["Among the atoms of Li, Vzz lies along 2 different directions.", "At Sr1, Sr2, Si1 and Si2, a coarser mesh of k-points may change the gradient by up to a quarter, or by 0.04 × 10²¹ V/m² where it is small.", "Where the asymmetry is near 1, Vzz's sign and axis say little.", "The remaining notes are on the crystal's structure and ground state.", "The ground state's bands, in r²SCAN, touch or overlap only slightly, and that functional can close a real gap."]}, "run_times": {"this_property": ["r²SCAN single point with electric field gradients, 2 runs (24 atoms): 14 s (192 k-points) and 22 s (384 k-points) on 16 vCPUs (AMD EPYC)."]}}